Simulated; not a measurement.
{"formula": "BaHf15O31", "space_group": "P1", "property": "effective masses", "method": {"name": "r²SCAN without spin–orbit coupling or phonons, as the bare bands' conductivity masses, averaged over each edge's carriers at 300 K", "program": "The DFT code and BoltzTraP2 26.3.1"}, "notes": ["A carrier's mass is the harmonic mean over directions.", "The distance to the next band is the least at one k-point, among the states within 0.1 eV of the edge.", "A density-of-states mass gives the effective density of states at 300 K, and can lie under the conductivity mass where a band isn't parabolic.", "The calculated cell is nearly 4 copies of a smaller one. That folds the bands, so the next band can be the same one, brought from another wavevector.", "The remaining notes are on the crystal's structure and ground state.", "The gap in r²SCAN is typically 20 to 30% too narrow, by our tests."], "caution": "Some of these results are doubtful; see the notes after them.", "structure": {"cell": {"a": 7.297, "b": 7.294, "c": 10.244, "alpha": 89.67, "beta": 89.97, "gamma": 86.94}, "sites": [["Ba", "1a", -0.0035, 0.0024, -0.0018], ["Hf", "1a", 0.1939, 0.2904, 0.731], ["Hf", "1a", 0.1944, 0.3009, 0.2361], ["Hf", "1a", 0.2117, 0.772, 0.7283], ["Hf", "1a", 0.2286, 0.7744, 0.2589], ["Hf", "1a", 0.4672, 0.5878, 0.9839], ["Hf", "1a", 0.4864, 0.5786, 0.4919], ["Hf", "1a", 0.4953, 0.0716, 0.9864], ["Hf", "1a", 0.5003, 0.0709, 0.4863], ["Hf", "1a", 0.6907, 0.8021, 0.7413], ["Hf", "1a", 0.6955, 0.7987, 0.2404], ["Hf", "1a", 0.713, 0.2826, 0.2365], ["Hf", "1a", 0.7134, 0.2757, 0.7396], ["Hf", "1a", 0.9802, 0.5244, 0.9791], ["Hf", "1a", 0.9799, 0.0814, 0.4878], ["Hf", "1a", 0.9933, 0.5588, 0.486], ["O", "1a", 0.0732, 0.8232, 0.5426], ["O", "1a", 0.1253, 0.033, 0.2941], ["O", "1a", 0.134, 0.028, 0.7658], ["O", "1a", 0.1963, 0.5688, 0.1113], ["O", "1a", 0.2298, 0.5248, 0.6113], ["O", "1a", 0.2413, 0.5397, 0.8663], ["O", "1a", 0.2457, 0.1573, 0.542], ["O", "1a", 0.2553, 0.5389, 0.3664], ["O", "1a", 0.2662, 0.1784, 0.0636], ["O", "1a", 0.4282, 0.8127, 0.1155], ["O", "1a", 0.4437, 0.837, 0.8658], ["O", "1a", 0.4432, 0.2248, 0.8082], ["O", "1a", 0.4474, 0.2199, 0.3125], ["O", "1a", 0.4468, 0.8139, 0.6144], ["O", "1a", 0.4606, 0.8357, 0.3682], ["O", "1a", 0.5654, 0.3301, 0.5621], ["O", "1a", 0.5693, 0.3514, 0.0596], ["O", "1a", 0.6297, 0.5363, 0.3116], ["O", "1a", 0.632, 0.5362, 0.8134], ["O", "1a", 0.6945, 0.0351, 0.1261], ["O", "1a", 0.7256, 0.0402, 0.8564], ["O", "1a", 0.7368, 0.0269, 0.6121], ["O", "1a", 0.748, 0.6497, 0.56], ["O", "1a", 0.7521, 0.0458, 0.3649], ["O", "1a", 0.7618, 0.678, 0.0558], ["O", "1a", 0.9379, 0.3265, 0.1186], ["O", "1a", 0.9389, 0.3179, 0.6084], ["O", "1a", 0.9476, 0.7213, 0.8133], ["O", "1a", 0.9507, 0.718, 0.303], ["O", "1a", 0.9569, 0.3225, 0.8525], ["O", "1a", 0.9612, 0.3329, 0.363]], "relaxed_in": "r²SCAN", "starting_structure": "a calculated one from the Open Quantum Materials Database"}, "values": {"electron_mass_mₑ": 24, "electron_masses_by_direction_mₑ": {"at 18° from a": 20, "at 5° from the normal to the ac plane": 22, "at 19° from c": 33}, "electron_density_of_states_mass_mₑ": 13, "effective_density_of_conduction_states_at_300_K_per_cm3": 1.1e+21, "distance_to_the_next_conduction_band_eV": 0.17, "hole_mass_mₑ": 4.9, "hole_masses_by_direction_mₑ": {"at 13° from a": 2.2, "at 14° from [01−1]": 11, "at 15° from [011]": 16}, "hole_density_of_states_mass_mₑ": 4.1, "effective_density_of_valence_states_at_300_K_per_cm3": 2.1e+20, "distance_to_the_next_valence_band_eV": 0.03}, "ground_state": {"method": "r²SCAN", "program": "dft", "energy_above_hull_meV_per_atom": 84, "magnetic_order": "none"}, "notes_on_the_results": {"on_the_method": {"known_error": "We have no test on bands as narrow as its electrons' and holes', whose masses depend strongly on the functional, and whose real carriers often hop as small polarons."}}, "run_times": {"this_property": ["r²SCAN single point with band energies, 6 runs (47 atoms, 24 k-points): from 27 s (bands at 1 k-point) to 13 min (bands at 320 k-points) on 16 vCPUs, summing to 32 min.", "BoltzTraP2, band interpolation and Boltzmann transport (47 atoms, 12 bands, 447 irreducible k-points): 6 s on 4 vCPUs (Intel Xeon).", "Together these used 8.5 vCPU-hours."]}}